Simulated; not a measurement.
{"formula": "Sm3Co2Ge3", "space_group": "Cmcm", "property": "magnetic moments under pressure", "method": {"name": "r²SCAN, from cells of slightly less and more volume with the shape and atoms relaxed, at 0 K", "program": "our DFT code", "known_error": "In our tests of r²SCAN on three strongly magnetic metals, the net moment's fall with pressure was within 12% of the measured one in two of them, but three times too small in YFe₂, and in 29 crystals whose d ln m/d ln V was 1 or more, another meta-GGA found no magnetic order in half, and typically differed by a factor of two in the rest; none of those tests used our PAW files with 4f in the core."}, "notes": ["The remaining notes are on the crystal's structure and ground state.", "Sm is calculated as trivalent, with its 4f electrons held in the core, so their moment and levels are left out. Its PAW file is pslibrary's, regenerated with an added f projector that was set by agreement with VASP.", "r²SCAN puts the magnetic metals Cr, Fe and Co too low in energy beside many of their compounds, so one that has been made can seem unstable, most of all where that element is among its competing phases.", "r²SCAN can give a metal moments that are too large, or that the real one lacks, and can choose the wrong order."], "values": {"log_moment_slope_with_log_volume": 1.22, "hydrostatic_bulk_modulus_GPa": 88.5}, "structure": {"cell": {"a": 4.243, "b": 10.678, "c": 14.211}, "sites": [["Sm", "4c", 0, 0.135, 0.25], ["Sm", "8f", 0, 0.4152, 0.1095], ["Co", "8f", 0, 0.2891, 0.5857], ["Ge", "4c", 0, 0.8299, 0.25], ["Ge", "8f", 0, 0.1245, 0.041]], "relaxed_in": "r²SCAN", "starting_structure": "a calculated one from the Open Quantum Materials Database"}, "ground_state": {"method": "r²SCAN", "program": "our DFT code", "energy_above_hull_meV_per_atom": 45, "magnetic_order_without_4f_moments": "antiferromagnetic"}, "notes_on_the_results": {"notes": ["With 2% less and more volume (steps of 0.02 in ln V), and the shape and atoms relaxed, in the same magnetic order, the pressure changes by +1.85 and −1.69 GPa, which is a bulk modulus of 88.5 GPa. Each 1% of volume changes a by 0.23%, b by 0.43% and c by 0.34%.", "The integral of the spin density's size, which is 0.48 μB per atom, changes by −2.50% when squeezed and by +2.38% when stretched, so d ln m/d ln V is 1.22."]}, "run_times": {"this_property": ["Our DFT code, r²SCAN relaxation in a fixed cell, 6 runs (32 atoms, 144 k-points, spin-polarised): from 2.0 min (3 steps) to 4.3 min (4 steps) on 16 vCPUs (AMD EPYC), summing to 18 min."]}}